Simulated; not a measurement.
{"formula": "K3YF6", "space_group": "P2_1/c", "property": "relaxed structure and ground state", "method": {"name": "rVV10", "program": "VASP 6.6.1", "in_general": "The crystal is relaxed with density functional theory in VASP, a plane-wave PAW code, using rVV10, a nonlocal van der Waals functional, with spin. DFT starts from a learned potential's guess (PET-MAD or PET-OMat) where that lies near the starting structure, and from the starting structure too where the guess goes far. A few collinear magnetic orders are tried wherever a moment survives, and the relaxation keeps the starting symmetry unless such an order lowers it. All this is at 0 K, for perfectly ordered crystals, without zero-point energy, spin–orbit coupling or a Hubbard U. VASP gives the energies, forces and stresses, and our own optimiser moves the atoms and the cell, with the stress corrected for the finite cutoff."}, "values": {"volume_Å3_per_atom": 18.53, "density_g_per_cm3": 2.87, "formation_energy_eV_per_atom": -3.481, "band_gap_eV": 6.29, "least_direct_gap_eV": 6.39, "magnetic_order": "none"}, "structure": {"cell": {"a": 6.296, "b": 6.583, "c": 10.8, "beta": 124.11}, "sites": [["K", "2a", 0, 0, 0], ["K", "4e", 0.2225, 0.0564, 0.743], ["Y", "2d", 0.5, 0, 0.5], ["F", "4e", 0.1672, 0.1794, 0.4482], ["F", "4e", 0.2502, 0.7304, 0.4219], ["F", "4e", 0.3978, 0.0645, 0.2735]], "relaxed_in": "rVV10", "starting_structure": "a calculated one from the Materials Project", "before_relaxation": {"space_group": "P2_1/c", "cell": {"a": 6.282, "b": 6.567, "c": 10.779, "beta": 124.17}, "sites": [["K", "2a", 0, 0, 0], ["K", "4e", 0.2237, 0.0563, 0.7431], ["Y", "2d", 0.5, 0, 0.5], ["F", "4e", 0.1695, 0.1776, 0.4501], ["F", "4e", 0.252, 0.7318, 0.4235], ["F", "4e", 0.3944, 0.0634, 0.2741]]}}, "notes_on_the_results": {"notes": ["Relaxed K₃YF₆: space group P2_1/c, 20 atoms in the primitive cell, 18.53 Å³ per atom, 2.87 g/cm³", "Neighbours: K1 has 6 F (2 at 2.56, 2 at 2.62 and 2 at 2.64 Å) [KF₆ octahedron, angles 82 to 98°]. K2 has 8 F at 2.62 to 3.46 Å [1 more F at 3.89 Å]. Y has 6 F (4 at 2.19 and 2 at 2.20 Å) [YF₆ octahedron]. F1 has 1 Y at 2.19 Å and 4 K (2 at 2.56 to 2.65 and 2 at 2.99 to 3.11 Å). F2 has 1 Y at 2.20 Å and 4 K (2 at 2.64, 1 at 2.84 and 1 at 3.46 Å). F3 has 1 Y at 2.19 Å and 3 K (2 at 2.62 and 1 at 2.67 Å). The shortest K–K distance is 3.64 Å and K–Y 3.72 Å.", "Formation energy: −3.481 eV per atom, from bcc K (space group Im-3m), hcp Y (space group P6_3/mmc) and F₂ molecules.", "Magnetism: no moments survive from a start with parallel spins.", "Band gap (rVV10): 6.29 eV, indirect, from the zone-boundary point k = (0.5, 0, 0) to Γ. The least direct gap is 6.39 eV, at Γ. Here k is in the reciprocal axes of the conventional cell."]}, "run_times": {"this_calculation": ["VASP, rVV10 single point, 2 runs (20 atoms): 2.1 min (18 k-points, spin-polarised, light settings) and 3.0 min (60 k-points) on 32 vCPUs.", "The learned potential PET-OMat, finite-difference Hessian to precondition DFT's relaxation (20 atoms): 11 s on 4 vCPUs (AMD EPYC).", "VASP, rVV10 relaxation (20 atoms, 18 k-points, 4 steps): 3.0 min on 32 vCPUs (AMD EPYC).", "VASP, rVV10 single point with band energies (20 atoms, 24 k-points, bands at 109 k-points): 5.3 min on 32 vCPUs (AMD EPYC).", "Together these used 7.1 vCPU-hours."]}}